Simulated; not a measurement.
{"formula": "CsRbTl2Cl8", "space_group": "I-4", "property": "effective masses", "method": {"name": "r²SCAN+rVV10 without spin–orbit coupling or phonons, as the bare bands' conductivity masses, averaged over each edge's carriers at 300 K", "program": "The DFT code and BoltzTraP2 26.3.1", "known_error": "We have no test on bands as narrow as its holes', whose masses depend strongly on the functional, and whose real carriers often hop as small polarons, while in our tests the electrons' masses of 12 semiconductors were 8% off HSE06's."}, "notes": ["A carrier's mass is the harmonic mean over directions.", "The distance to the next band is the least at one k-point, among the states within 0.1 eV of the edge.", "Spin–orbit coupling on its heavy atoms can change the masses markedly.", "Spin–orbit coupling splits a degenerate valence top, and can make the holes' density-of-states mass lighter.", "The remaining notes are on the crystal's structure and ground state.", "The gap of a halide in r²SCAN+rVV10 is typically 25 to 35% too narrow, by our tests."], "values": {"electron_mass_mₑ": 0.89, "electron_masses_by_direction_mₑ": {"in the ab plane": 0.85, "along c": 0.99}, "electron_density_of_states_mass_mₑ": 0.84, "effective_density_of_conduction_states_at_300_K_per_cm3": 1.9e+19, "conduction_bottom_at": "Γ", "distance_to_the_next_conduction_band_eV": 0.54, "hole_mass_mₑ": 13, "hole_masses_by_direction_mₑ": {"in the ab plane": 11, "along c": 27}, "hole_density_of_states_mass_mₑ": 18, "effective_density_of_valence_states_at_300_K_per_cm3": 1.9e+21, "valence_top_at": "Γ", "distance_to_the_next_valence_band_eV": 0.0}, "structure": {"cell": {"a": 7.209, "c": 15.446}, "sites": [["Cs", "2a", 0, 0, 0], ["Rb", "2c", 0, 0.5, 0.25], ["Tl", "2b", 0, 0, 0.5], ["Tl", "2d", 0, 0.5, 0.75], ["Cl", "8g", 0.1581, 0.2328, 0.4102], ["Cl", "8g", 0.1736, 0.7286, 0.8356]], "relaxed_in": "r²SCAN+rVV10", "starting_structure": "a calculated one from the Alexandria database"}, "ground_state": {"method": "r²SCAN+rVV10", "program": "dft", "energy_above_hull_meV_per_atom": 35, "magnetic_order": "none"}, "notes_on_the_results": {"notes": ["Two bands meet at the valence top, to within 5 meV."]}, "run_times": {"this_property": ["r²SCAN+rVV10 single point with band energies, 2 runs (12 atoms, 32 k-points): 8 s (bands at 1 k-point) and 15 s (bands at 24 k-points) on 4 vCPUs (AMD EPYC).", "r²SCAN+rVV10 single point with band energies, 4 runs (12 atoms, 32 k-points): from 10 s (bands at 61 k-points) to 26 s (bands at 320 k-points) on 16 vCPUs (AMD EPYC), summing to 79 s.", "BoltzTraP2, band interpolation and Boltzmann transport (12 atoms, 11 bands, 205 irreducible k-points): 6 s on 4 vCPUs (AMD EPYC).", "Together these used 23 vCPU-minutes."]}}